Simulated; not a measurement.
{"formula": "Zr2Ni2InSb", "space_group": "I-42d", "property": "Mössbauer parameters", "of": {"nucleus": "121Sb"}, "method": {"name": "r²SCAN", "program": "dft", "known_error": "In our tests its isomer shifts missed 16 measured ones by 0.5 mm/s on average, and its quadrupole couplings missed 83 measured ones of various elements, three of them Sb's, by 10% in the median."}, "notes": ["The parameters are for atoms at rest. Velocities are for the γ ray of 37.13 keV. The coupling is eQVzz, for the ground level's tabulated quadrupole moment Q of −543 mb (Stone, IAEA, INDC(NDS)-0833, 2021).", "The isomer shift is against InSb, from the density at the nucleus by a straight line that is fitted to the measured shifts of 16 sites. In our tests that line put InSb itself at +0.47 mm/s, and not at zero. How well it ranks similar crystals hasn't been tested.", "Spin–orbit coupling is left out, which can move the gradients at and beside In and Sb. In our tests it moved some heavy elements' by next to nothing, and Bi's in Bi₂Se₃ by over half.", "The remaining notes are on the crystal's structure and ground state.", "In an intermetallic compound, boride, carbide or silicide of a transition metal, the gap in r²SCAN can be too wide as well as too narrow."], "structure": {"cell": {"a": 6.107, "c": 12.239}, "sites": [["Zr", "8c", 0, 0, 0.2459], ["Ni", "8d", 0.2598, 0.25, 0.125], ["In", "4a", 0, 0, 0], ["Sb", "4b", 0, 0, 0.5]], "relaxed_in": "r²SCAN", "starting_structure": "a calculated one from the Open Quantum Materials Database"}, "values": {"sites": {"Sb": {"isomer_shift_mm_per_s": 2.68, "quadrupole_coupling_mm_per_s": -0.94, "Vzz_1e21_V_per_m2": 2.14, "asymmetry": 0, "Vzz_axis": "along c"}}}, "ground_state": {"method": "r²SCAN", "program": "dft", "energy_above_hull_meV_per_atom": 0, "magnetic_order": "none"}, "notes_on_the_results": {"notes": ["By Löwdin's projections, Sb's valence shell holds 1.51 s and 3.79 p electrons, of which the p orbital along the axis of Vzz holds 1.26 electrons, and the two across it 1.26 each on average. These counts move charge from anions to cations, so they compare only between sites with like neighbours, and to about 0.03 electron. In our tests an imbalance of under 0.2 electron followed the gradient poorly. In a few test crystals an s electron was worth about −19 mm/s of shift, and a p electron +1."]}, "run_times": {"this_property": ["r²SCAN single point with electric field gradients (12 atoms, 200 k-points): 26 s on 4 vCPUs (AMD EPYC).", "r²SCAN single point (12 atoms, 200 k-points): 39 s on 4 vCPUs (AMD EPYC).", "Together these used 4.3 vCPU-minutes."]}}